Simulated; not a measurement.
{"formula": "CeFe2TiO6", "space_group": "P2_1/c", "property": "Mössbauer parameters", "of": {"nucleus": "57Fe"}, "method": {"name": "r²SCAN", "program": "dft"}, "notes": ["The parameters are for atoms at rest. Velocities are for the γ ray of 14.41 keV. They are calculated without the U, on the structure and in the magnetic order that r²SCAN+U gave. The splitting has the sign of eQVzz, for the excited level's tabulated quadrupole moment Q of +160 mb (Stone, IAEA, INDC(NDS)-0833, 2021).", "The isomer shift is against α-iron, at room temperature, from the density at the nucleus by a straight line that is fitted to the measured shifts of 37 sites. It puts iron(III) oxides about 0.1 mm/s too high, and high-spin iron(II) salts as much too low. A negative field opposes the moment. The field isn't given as a value for a crystal with a gap, or with O, S, F, Cl or Br, since in high-spin iron(III) salts the functional gives only about 55% of the measured one, and in high-spin iron(II) salts the orbital and dipolar parts, which are left out, can cancel most of it.", "Spin–orbit coupling is left out, which can move the gradients at and beside Ce. In our tests it moved some heavy elements' by next to nothing, and Bi's in Bi₂Se₃ by over half.", "The gradients are those of the magnetic state, whose order, uneven filling of the orbitals or slight distortion can give a site a gradient or an asymmetry that the structure's symmetry forbids.", "The remaining notes are on the crystal's structure and ground state.", "In our tests on oxides, the gap in r²SCAN with a U missed measured ones by 0.5 eV on average, and was about as often too wide as too narrow.", "r²SCAN+U can choose the wrong magnetic order, or give one to a crystal that really has none."], "caution": "The crystal's structure or ground state is in some doubt; see the notes after the results.", "values": {"sites": {"Fe": {"isomer_shift_mm_per_s": 0.91, "quadrupole_splitting_mm_per_s": 1.76, "Vzz_1e21_V_per_m2": 10.4, "asymmetry": 0.28, "Vzz_axis": "at 39° to its shortest bond (to O)", "contact_hyperfine_field_T": null, "spin_moment_in_atomic_sphere_μB": 3.37}}}, "structure": {"cell": {"a": 5.359, "b": 5.487, "c": 9.536, "beta": 124.25}, "sites": [["Ce", "2a", 0, 0, 0], ["Fe", "4e", 0.2446, 0.0285, 0.7319], ["Ti", "2d", 0.5, 0, 0.5], ["O", "4e", 0.1361, 0.1528, 0.4557], ["O", "4e", 0.2565, 0.6989, 0.4019], ["O", "4e", 0.3976, 0.117, 0.2732]], "relaxed_in": "r²SCAN+U (U = 1 eV on Ce, 2.5 eV on Fe and 1.4 eV on Ti)", "starting_structure": "a calculated one from the Alexandria database"}, "ground_state": {"method": "r²SCAN+U", "program": "dft", "energy_above_hull_meV_per_atom": 136, "magnetic_order": "antiferromagnetic"}, "notes_on_the_results": {"notes": ["At Fe the calculation gives a contact hyperfine field of −21.3 T.", "By Löwdin's projections, Fe's d orbitals hold 6.22 electrons, and dxy + dx²−y² − (dxz + dyz)/2 − dz² is +0.70, with z along the axis of Vzz. These counts move charge from anions to cations, so they compare only between sites with like neighbours, and to about 0.03 electron. A positive imbalance makes Vzz more positive, but uneven p orbitals, which aren't counted, often outweigh it.", "The remaining notes are on the crystal's structure and ground state.", "The lowest calculated mixture of competing phases rests on the fitted energy of Fe, with which that metal's compounds are usually off by 0.1 eV for each of its atoms, and seldom by over 0.3. Alloys and other metal-rich compounds of Fe are left out in r²SCAN+U, and one of them might lower the mixture.", "The electrons with a U may settle in several states, and this is the lowest that a search found in this cell."]}, "run_times": {"this_property": ["r²SCAN single point (20 atoms, 36 k-points, spin-polarised): 91 s on 4 vCPUs (Intel Xeon).", "r²SCAN single point, 2 runs (20 atoms, 168 k-points, spin-polarised): 80 to 81 s each on 16 vCPUs (Intel Xeon).", "r²SCAN single point with electric field gradients (20 atoms, 168 k-points, spin-polarised): 81 s on 16 vCPUs (Intel Xeon).", "Together these used 71 vCPU-minutes."]}}